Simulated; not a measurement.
{"formula": "SnGe7Te8", "space_group": "R3m", "property": "point defect", "of": {"defect": "N on Te's site", "site": ["Te", "9b", 0.1619, 0.8381, 0.5923]}, "method": {"name": "HSE06 supercell at one k-point, with the atoms held where r²SCAN+rVV10 left them after a search in PBEsol, and corrected for its size", "program": "VASP 6.6.1, with our DFT code for the band gap and the permittivities, and pydefect 0.10.1 for the correction", "known_error": "Only two deep acceptors' levels were checked, which were 0.06 and 0.13 eV deeper than measured."}, "notes": ["Only the nearest neighbours are listed, so longer bonds may be left out.", "A shallow level's depth isn't the hybrid's own, since the model takes its mass and permittivity from the study in r²SCAN.", "The remaining notes are on the crystal's structure and ground state.", "The ground state's two gaps alone don't show whether spin–orbit coupling has inverted the bands."], "caution": "Some of these results are doubtful; see the notes after them.", "values": {"host_band_gap_eV": 0.56, "stable_charges": [0, -1], "transition_levels": [{"charges": "0/-1", "above_valence_band_eV": 0.0, "below_conduction_band_eV": 0.56, "kind": "shallow acceptor"}]}, "structure": {"cell": {"a": 8.415, "c": 21.837}, "sites": [["Sn", "3a", 0, 0, 0], ["Ge", "3a", 0, 0, 0.4979], ["Ge", "9b", 0.1672, 0.8328, 0.3267], ["Ge", "9b", 0.1662, 0.8338, 0.8279], ["Te", "3a", 0, 0, 0.2611], ["Te", "3a", 0, 0, 0.7614], ["Te", "9b", 0.1619, 0.8381, 0.5923], ["Te", "9b", 0.1685, 0.8315, 0.0964]], "relaxed_in": "r²SCAN+rVV10", "starting_structure": "an ordered model of a disordered alloy, made by putting other elements into a structure from the Materials Project or the Crystallography Open Database and relaxing it with the learned potential PET-OMat"}, "ground_state": {"method": "r²SCAN+rVV10", "program": "our DFT code", "energy_above_hull_meV_per_atom": 30, "magnetic_order": "none"}, "notes_on_the_results": {"notes": ["Charges from +1 to −1 were calculated, in a supercell of 64 atoms whose images lie 12.1 Å apart. There, at one mean-value k-point, away from Γ, VASP relaxed eight defect structures with PBEsol, and then, with r²SCAN+rVV10, the best at each charge that the defect held. A relaxation stops, often at its first step in the second functional, once it is predicted to gain under 4 meV more in the first or 8 meV in the second, and that gain is counted. One that runs out of steps may have up to 50 meV left. The size correction (after Kumagai and Oba) uses a static permittivity of 34 to 93 by axis, from our DFT code's perturbation theory with r²SCAN. That functional gives this crystal a direct gap of only 0.38 eV, so the permittivity is a rough one, from a coarse k-mesh that avoids the points of high symmetry. Of three sites it is on the one that is lowest at a charge of −1, by 0.09 and 0.11 eV in PBEsol. Its other charges were started only there, and on another site its levels may differ. Of the four sites that Te has, only three were calculated.", "VASP then ran HSE06 on two of the defect's structures and on the perfect cell, with the atoms held. Those are the states that were stable in r²SCAN or might become so, and the hybrid hasn't tested any other charge. The valence-band top is the perfect cell's highest level, moved by r²SCAN's step from its k-point to the true top, and the gap of 0.6 eV is HSE06's by our DFT code. These values leave out spin–orbit coupling, which narrows the ground state's gap by 0.02 eV.", "As the Fermi level rises through the gap, the defect's charge goes from 0 to −1. (0/−1) is shallow: no deeper state of its hole was found, and a hydrogen-like model with a calculated band mass of 0.13 free-electron masses binds it by under 0.01 eV. No positive state was found to be stable in the gap.", "Counting from the valence-band top, the study from r²SCAN+rVV10's energies, in the same gap, has (0/−1) shallow, under 0.01 eV from the valence-band top by a hydrogen-like model.", "At a charge of −1, it has 2 Ge at 1.91 to 1.95 Å and 1 Sn at 2.18 Å, where Te had 5 Ge at 2.81 to 3.26 Å and 1 Sn at 2.98 Å, and lies 0.6 Å off the site, and one Sn atom has moved 0.7 Å towards the defect's site.", "In HSE06 some of the charge is in a band at a charge of 0, so that state is left out.", "These further numbers aren't settled. A state at a charge of 0 isn't counted, since some of the charge is in a band. If it is counted, then by HSE06's own states, at 0 and −1, (0/−1) lies 0.12 eV inside the valence band. The energy of so spread a hole depends on the cell. At its one k-point, the perfect crystal's highest filled level lies 0.17 eV below the valence-band top, and the hole gains up to 0.07 eV by exchange with itself.", "The remaining notes are on the crystal's structure and ground state.", "In r²SCAN+rVV10, a gap as narrow as this crystal's is often half the real one, or less."]}, "run_times": {"this_property": ["Our DFT code, r²SCAN single point, 2 runs (16 atoms): 9 s (3×3×3 k-mesh) and 27 s (108 k-points) on 4 vCPUs (Intel Xeon 6975P-C).", "Our DFT code, r²SCAN single point with band energies, 4 runs (16 atoms): from 13 s (4×4×4 k-mesh, bands at 3 k-points) to 1.9 min (4×4×4 k-mesh, bands at 50 k-points) on 4 vCPUs, summing to 3.2 min.", "Our DFT code, HSE06 single point with band energies (16 atoms, 50 k-points, bands at 3 k-points): 4.4 min on 16 vCPUs (AMD EPYC).", "Our DFT code, r²SCAN DFPT permittivity and Born charges with their ground state (16 atoms, 25 k-points): 4.3 min on 16 vCPUs (AMD EPYC).", "Our DFT code, r²SCAN DFPT Γ-point phonons with their ground state (16 atoms, 25 k-points): 29 min on 16 vCPUs (AMD EPYC).", "pydefect, finite-size charge corrections, 8 runs: 2 to 3 s each on 4 vCPUs (AMD EPYC), summing to 17 s.", "Its runs, timed or not, include those on the perfect crystal, and the semilocal search for the defect's structures."]}}